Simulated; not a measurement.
{"formula": "CaHf7O15", "space_group": "P1", "property": "Bader charges", "method": {"name": "r²SCAN, with Bader's analysis of the density", "program": "our DFT code", "known_error": "In our tests on over 100 crystals, our DFT code's and VASP's mean charges of an element differed by 0.01 e in the median, and by about 0.3 e at most, in perchlorates, where our DFT code's match a calculation with all the electrons."}, "notes": ["Sites are numbered by element in the order of the structure's list, and are given only where an element's atoms differ by 0.05 e or more.", "A Bader charge is not an oxidation state: in a salt it's usually smaller, and in an alloy it also counts how the atoms share the space.", "Our own script averages the atoms' charges, and gives any maximum of the density on a bond between two like atoms of a non-metal or metalloid to those atoms.", "The values leave out spin–orbit coupling.", "The remaining notes are on the crystal's structure and ground state.", "The gap in r²SCAN is typically 20 to 30% too narrow, by our tests."], "values": {"mean_charges_e": {"Ca": 1.61, "Hf": 2.73, "O": -1.38}, "charges_of_unlike_sites_e": {"O1": -1.38, "O2": -1.38, "O3": -1.39, "O4": -1.4, "O5": -1.38, "O6": -1.35, "O7": -1.38, "O8": -1.37, "O9": -1.39, "O10": -1.44, "O11": -1.37, "O12": -1.39, "O13": -1.35, "O14": -1.39, "O15": -1.39, "O16": -1.38, "O17": -1.4, "O18": -1.38, "O19": -1.36, "O20": -1.38, "O21": -1.45, "O22": -1.39, "O23": -1.38, "O24": -1.34, "O25": -1.38, "O26": -1.37, "O27": -1.4, "O28": -1.39, "O29": -1.37, "O30": -1.37}, "mean_basin_volumes_Å3": {"Ca": 11.2, "Hf": 9.9, "O": 12.5}}, "structure": {"cell": {"a": 7.2, "b": 7.319, "c": 10.192, "alpha": 90.66, "beta": 90.56, "gamma": 90.11}, "sites": [["Ca", "1a", -0.0003, 0, 0.0006], ["Ca", "1a", 0.0101, 0.5025, 0.5091], ["Hf", "1a", 0.0153, 0.4987, 0.0156], ["Hf", "1a", 0.2503, 0.7672, 0.2568], ["Hf", "1a", 0.2529, 0.2671, 0.2646], ["Hf", "1a", 0.2577, 0.2552, 0.7644], ["Hf", "1a", 0.2635, 0.7178, 0.7602], ["Hf", "1a", 0.4896, 0.5013, 0.0157], ["Hf", "1a", 0.5028, 0.5268, 0.4901], ["Hf", "1a", 0.5056, 0.023, 0.0205], ["Hf", "1a", 0.516, 0.001, 0.4946], ["Hf", "1a", 0.7457, 0.2118, 0.7497], ["Hf", "1a", 0.7517, 0.7498, 0.7471], ["Hf", "1a", 0.7626, 0.7446, 0.2379], ["Hf", "1a", 0.7681, 0.2488, 0.2587], ["Hf", "1a", 0.9961, 0.9957, 0.4951], ["O", "1a", 0.03, 0.2372, 0.3832], ["O", "1a", 0.0299, 0.7429, 0.1284], ["O", "1a", 0.0361, 0.1904, 0.6475], ["O", "1a", 0.0597, 0.7839, 0.6298], ["O", "1a", 0.2463, 0.4904, 0.8886], ["O", "1a", 0.259, 0.4827, 0.134], ["O", "1a", 0.2583, 0.965, 0.4117], ["O", "1a", 0.2661, 0.5382, 0.3762], ["O", "1a", 0.2682, 0.033, 0.1518], ["O", "1a", 0.2802, 0.9832, 0.8658], ["O", "1a", 0.2915, 0.4758, 0.6413], ["O", "1a", 0.4662, 0.7609, 0.1102], ["O", "1a", 0.4711, 0.162, 0.6562], ["O", "1a", 0.471, 0.7709, 0.6182], ["O", "1a", 0.4696, 0.2581, 0.4041], ["O", "1a", 0.5286, 0.2634, 0.1401], ["O", "1a", 0.5296, 0.2754, 0.8896], ["O", "1a", 0.5374, 0.7614, 0.3682], ["O", "1a", 0.5383, 0.6699, 0.8578], ["O", "1a", 0.7175, 0.9832, 0.8701], ["O", "1a", 0.728, 0.4824, 0.6455], ["O", "1a", 0.7385, 0.4873, 0.3597], ["O", "1a", 0.7408, 0.9871, 0.1368], ["O", "1a", 0.7506, 0.0402, 0.386], ["O", "1a", 0.7503, 0.5409, 0.0928], ["O", "1a", 0.7611, 0.9759, 0.6224], ["O", "1a", 0.9502, 0.2882, 0.8802], ["O", "1a", 0.9688, 0.6961, 0.8658], ["O", "1a", 0.9758, 0.7692, 0.3673], ["O", "1a", 0.9875, 0.2746, 0.1409]], "relaxed_in": "r²SCAN", "starting_structure": "a calculated one from the Open Quantum Materials Database"}, "ground_state": {"method": "r²SCAN", "program": "our DFT code", "energy_above_hull_meV_per_atom": 58, "magnetic_order": "none"}, "run_times": {"this_property": ["Our DFT code, r²SCAN single point with Bader charges (46 atoms, 72 k-points): 88 s on 16 vCPUs (AMD EPYC)."]}}